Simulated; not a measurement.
{"formula": "K2LiVSe4", "space_group": "Fddd", "property": "band gap", "method": {"name": "HSE06, without phonons or spin–orbit coupling, but for the values that name the coupling", "program": "dft", "known_error": "We have no test on such crystals, and in our tests on other compounds of early transition metals HSE06 was usually wider than the measured gap, mostly an edge of absorption, by 0.4 to 1.0 eV."}, "notes": ["Coordinates of k are in the reciprocal axes of the conventional cell."], "structure": {"origin_choice": 2, "cell": {"a": 6.006, "b": 13.003, "c": 22.859}, "sites": [["K", "16g", 0.125, 0.125, 0.4444], ["Li", "8a", 0.125, 0.125, 0.125], ["V", "8b", 0.125, 0.125, 0.625], ["Se", "32h", 0.0937, 0.2734, 0.9324]], "relaxed_in": "r²SCAN+rVV10", "starting_structure": "a calculated one, made by putting other elements into a structure from the Materials Project or the Crystallography Open Database and relaxing it with the learned potential PET-OMat"}, "values": {"band_gap_eV": 2.02, "gap_type": "indirect, but nearly direct", "valence_top_at": "zone-boundary point k = (0, 0, 1)", "conduction_bottom_at": "Γ", "least_direct_gap_eV": 2.03, "least_direct_gap_at": "Γ", "band_gap_with_spin_orbit_eV": 2.02}, "ground_state": {"method": "r²SCAN+rVV10", "program": "dft", "energy_above_hull_meV_per_atom": 0, "band_gap_eV": 1.32, "magnetic_order": "none"}, "notes_on_the_results": {"notes": ["At their nearest, the two edges' k-points lie 0.27 Å⁻¹ apart.", "Spin–orbit coupling doesn't change the gap in r²SCAN on this structure, and so is taken not to change HSE06's."]}, "run_times": {"this_property": ["HSE06 single point with band energies (16 atoms, 40 k-points, bands at 2 k-points): 45 s on 32 vCPUs (Intel Xeon).", "r²SCAN single point, 2 runs (16 atoms): 16 s (20 k-points) and 36 s (96 k-points) on 4 vCPUs (Intel Xeon).", "r²SCAN single point with band energies (16 atoms, 20 k-points, bands at 42 k-points): 10 s on 16 vCPUs (Intel Xeon).", "r²SCAN single point with band energies (16 atoms, 20 k-points, bands at 16 k-points): 24 s on 4 vCPUs (Intel Xeon).", "r²SCAN+SOC single point with band energies (16 atoms, 20 k-points, with a search for the band edges over many further k-points): 23 s on 16 vCPUs (Intel Xeon).", "Together these used 38 vCPU-minutes.", "Of these, the runs added for a study of the band edges with spin–orbit coupling (methods run: r²SCAN, r²SCAN+SOC) used 14 vCPU-minutes.", "A calculation may also rest on runs that weren't added for it."]}}